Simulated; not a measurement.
{"formula": "NiGe", "space_group": "P6_3/mmc", "property": "surface energy and work function", "of": {"face": "(0 0 0 1)", "termination": "half a plane of Ge, with Ni at 1.22 Å beneath it as cut"}, "method": {"name": "r²SCAN on a slab", "program": "dft", "known_error": "In our r²SCAN tests, work functions were 0.2 eV too low on average and up to 0.7 (37 faces of 16 crystals), and five elements' mean surface energies within 21% of measurement; compounds' are untested."}, "notes": ["The slab has no spin, so any moment that Ni would take up at the face is left out.", "The surface stress is rough: in our test on one face of a metal, it went from 0.8 to 1.9 N/m with the mesh and the thickness.", "The cut leaves half of one plane on each side, and a face that ends in a whole plane can have very different values.", "The cut breaks 26.6 Ni–Ge (2.41 Å) and 8.9 Ni–Ni (2.44 Å) bonds per nm², for the two new faces together.", "The slab is bare and stoichiometric. A learned potential (PET-OMat) chose its cut and starting positions, from which r²SCAN relaxed it. A reconstruction may have been missed, and no other thickness was tried."], "structure": {"cell": {"a": 3.609, "c": 4.879}, "sites": [["Ni", "2a", 0, 0, 0], ["Ge", "2c", "1/3", "2/3", 0.25]], "relaxed_in": "r²SCAN", "starting_structure": "a calculated one from the Alexandria database", "slab": {"atoms": 24, "thickness_A": 14.6, "surface_cell": {"a": 3.61, "b": 6.25, "gamma": 90.0}}}, "values": {"surface_energy_J_per_m2": 2.02, "work_function_eV": 4.6, "tensile_surface_stress_averaged_over_directions_N_per_m": 3.1, "outer_atoms_move_out_from_slab_middle_A": {"Ge": -0.3}}, "ground_state": {"method": "r²SCAN", "program": "dft", "energy_above_hull_meV_per_atom": 28, "magnetic_order": "none"}, "notes_on_the_results": {"notes": ["Another cut of this face gives 2.11 J/m², as the mean of its two sides.", "Another cut of this face gives 2.04 J/m².", "The remaining notes are on the crystal's structure and ground state.", "The crystal lies 28 meV per atom above another structure of this formula, a measured one (COD 9008935) in space group Pnma."]}, "run_times": {"this_property": ["The learned potential PET-OMat, first guess at the structure, which DFT may not use (4 atoms): 9 s on 4 vCPUs (Intel Xeon).", "The learned potential PET-OMat, screening and relaxations of candidate slabs, 3 runs (at most 112 atoms): from 23 s (1 face) to 3.3 min (13 faces) on 16 vCPUs, summing to 4.3 min.", "r²SCAN relaxation in a fixed cell, 5 runs (cell with vacuum): from 12 s (12 atoms, 100 k-points, 5 steps) to 2.2 min (48 atoms, 30 k-points, 7 steps) on 16 vCPUs (AMD EPYC), summing to 4.4 min.", "r²SCAN single point, 6 runs: from 13 s (8 atoms, 1,890 k-points) to 88 s (48 atoms, 72 k-points, cell with vacuum) on 16 vCPUs (AMD EPYC), summing to 4.1 min.", "r²SCAN single point, 3 runs: from 16 s (4 atoms, 3,150 k-points) to 27 s (4 atoms, 3,780 k-points) on 4 vCPUs (AMD EPYC), summing to 68 s.", "Together these used 3.5 vCPU-hours.", "These runs were for 5 cuts of its faces together."]}}